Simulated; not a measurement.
{"formula": "HfTaO3N", "space_group": "P2_1", "property": "lattice thermal conductivity", "of": {"temperature_K": 600}, "method": {"name": "the phonons' Boltzmann equation with three-phonon, four-phonon and isotope scattering, and wave-like tunnelling between branches, on forces from r²SCAN", "program": "The DFT code, phono3py 4.13 and FourPhonon 1.3, with our own scripts for the force constants", "known_error": "In our test of r²SCAN near 300 K on 44 crystals that are bonded in three dimensions, it lay typically 13% above single crystals' measured values and 50% above polycrystals', and one in ten was off by a factor of 2."}, "notes": ["The crystal is taken as perfectly ordered, and any mixing of its elements on one kind of site, as in a solid solution, would usually lower the conductivity, and greatly if their masses differ widely.", "The conductivity is a mean over directions, for the perfect lattice as it is at 0 K, whether or not that survives to this temperature.", "The force constants were fitted to the forces in 142 randomly displaced supercells, with Born charges found by perturbation theory with r²SCAN.", "The strongest bonds set the cubic forces' share, which says little of a loosely held atom.", "The carriers' medians are weighted by the heat that each mode carries, and that of the free path needn't be the product of the other two. These medians follow whichever modes still carry the heat, so more scattering can raise them.", "Branches are counted from the lowest at each wavevector.", "The phonons' mesh has 729 wavevectors, and a listed mode's share of the heat is that of all its equivalent wavevectors together. The modes nearest Γ also stand for the longer waves that the mesh misses, so their shares, and those of the lowest frequencies, depend on the mesh.", "Tunnelling between branches is in the conductivity, and is left out of the shares of the heat and of the medians.", "An element's sites are numbered in the order in which the structure lists them.", "Wavevectors q are in the reciprocal axes of the conventional cell.", "The values leave out spin–orbit coupling.", "The remaining notes are on the crystal's structure and ground state.", "In a wide-gap oxide of Ti, V, Nb, Ta, Mo or W, the gap in r²SCAN is typically 0 to 15% below the measured edge of absorption, by our tests."], "structure": {"cell": {"a": 5.043, "b": 5.09, "c": 5.278, "beta": 99.14}, "sites": [["Hf", "2a", 0.2181, 0, 0.0359], ["Ta", "2a", 0.2123, 0.5919, 0.5368], ["O", "2a", 0.0537, 0.292, 0.7713], ["O", "2a", 0.4258, 0.6969, 0.8948], ["O", "2a", 0.4415, 0.844, 0.3979], ["N", "2a", 0.0519, 0.3045, 0.2906]], "relaxed_in": "r²SCAN", "starting_structure": "a calculated one from the Materials Project"}, "values": {"conductivity_W_per_m_K": 6.2, "conductivity_by_axis_W_per_m_K": {"a": 6.0, "b": 6.9, "c": 5.7}, "isotopically_pure_conductivity_W_per_m_K": 6.2, "conductivity_in_100_nm_grains_W_per_m_K": 4.7, "conductivity_by_axis_within_one_100_nm_grain_W_per_m_K": {"a": 4.4, "b": 5.3, "c": 4.4}, "frequency_below_which_heat_is_carried_in_100_nm_grains_cm-1": {"50%": 92, "90%": 324}, "percent_of_heat_by_the_lowest_three_branches_in_100_nm_grains": 64, "lattice_thermal_diffusivity_mm2_per_s": 1.8, "isochoric_heat_capacity_MJ_per_m3_K": 3.39, "heat_carriers": {"median_free_path_nm": 22, "median_speed_km_per_s": 3.0, "median_lifetime_ps": 6.3, "percent_of_heat_capacity_that_carries_half_the_heat": 1.1}, "frequency_below_which_heat_is_carried_cm-1": {"50%": 76, "90%": 229}, "percent_of_heat_by_frequency_cm-1": {"0 to 50": 29, "50 to 100": 37, "100 to 150": 12, "150 to 200": 9, "200 to 250": 3, "250 to 300": 1, "300 to 350": 1, "350 to 400": 1, "400 to 450": 2, "over 450": 5}, "percent_of_heat_by_branch": {"1": 26, "2": 26, "3": 20, "4": 2, "5": 1, "6": 2, "7 to 36": 22}, "modes_that_carry_the_most_heat": [{"branch": 3, "at": "q = (0, 1/9, 0)", "equivalent_wavevectors": 2, "frequency_cm-1": 48, "speed_km_per_s": 6.5, "lifetime_ps": 22, "percent_of_heat": 2.6}, {"branch": 3, "at": "q = (1/9, 0, 0)", "equivalent_wavevectors": 2, "frequency_cm-1": 47, "speed_km_per_s": 6.2, "lifetime_ps": 21, "percent_of_heat": 2.3}, {"branch": 2, "at": "q = (1/9, 1/9, 0)", "equivalent_wavevectors": 4, "frequency_cm-1": 38, "speed_km_per_s": 3.5, "lifetime_ps": 35, "percent_of_heat": 2.0}, {"branch": 2, "at": "q = (0, 1/9, 1/9)", "equivalent_wavevectors": 4, "frequency_cm-1": 36, "speed_km_per_s": 3.5, "lifetime_ps": 34, "percent_of_heat": 1.9}, {"branch": 3, "at": "q = (0, 0, 1/9)", "equivalent_wavevectors": 2, "frequency_cm-1": 44, "speed_km_per_s": 6.1, "lifetime_ps": 17, "percent_of_heat": 1.7}, {"branch": 1, "at": "q = (0, 0, 1/9)", "equivalent_wavevectors": 2, "frequency_cm-1": 21, "speed_km_per_s": 3.4, "lifetime_ps": 53, "percent_of_heat": 1.6}, {"branch": 3, "at": "q = (1/9, 1/9, 0)", "equivalent_wavevectors": 4, "frequency_cm-1": 67, "speed_km_per_s": 6.1, "lifetime_ps": 8.1, "percent_of_heat": 1.4}, {"branch": 3, "at": "q = (0, 1/9, 1/9)", "equivalent_wavevectors": 4, "frequency_cm-1": 62, "speed_km_per_s": 5.8, "lifetime_ps": 9.0, "percent_of_heat": 1.4}], "heat_capacity_weighted_anharmonic_linewidth_percent_of_frequency": 2.8, "cubic_forces_at_classical_thermal_displacements_percent_of_harmonic": 17, "four_phonon_percent_of_heat_carrying_phonons_scattering": 5, "tunnelling_percent_of_conductivity": 9}, "ground_state": {"method": "r²SCAN", "program": "dft", "energy_above_hull_meV_per_atom": 52, "magnetic_order": "none"}, "notes_on_the_results": {"notes": ["The conductivity would be 5% higher without four-phonon scattering, and unchanged in the relaxation-time approximation.", "Our own correction for the longest sound waves, which phono3py's mesh samples poorly, gives 11% of the conductivity.", "The grains' walls are taken to scatter every phonon. The conductivity in grains includes 0.56 W/(m K) of tunnelling, which was calculated again with the walls' scattering added to the modes' widths. The values by axis within one grain include tunnelling.", "Tunnelling isn't calculated again for the mean values without four-phonon scattering and with one isotope of each element, but is held at 0.56 W/(m K).", "By the fitted force constants, the lowest optical mode at Γ is 123 cm⁻¹, moving the atoms mostly along c, with 55% of its kinetic energy on Hf, 24% on O (12% on O2) and 20% on Ta; and the lowest mode of the waves that double the cell, at q = (0, 0, 1/2), is 77 cm⁻¹, with 48% of its kinetic energy on Ta and 45% on Hf. A mode can be low because its atoms are heavy, so these shares needn't show which atom is held most loosely.", "A separate calculation of its harmonic spectrum, by frozen waves, found no imaginary mode at its own wavevectors."]}, "run_times": {"this_property": ["Drawing of randomly displaced supercells: 3 s on 4 vCPUs (AMD EPYC).", "r²SCAN single point, 48 runs: from 10 s to 33 s (both of those: 60 atoms, 2×2×2 k-mesh) on 16 vCPUs (Intel Xeon), summing to 16 min.", "r²SCAN single point, 98 runs: from 15 s (48 atoms, 4 k-points) to 47 s (60 atoms, 6 k-points) on 4 vCPUs (Intel Xeon), summing to 49 min.", "r²SCAN DFPT permittivity and Born charges with their ground state (12 atoms, 72 k-points, further k-points of its own for the field's response): 18 s on 16 vCPUs (Intel Xeon).", "phono3py and FourPhonon, phonon Boltzmann transport with three-phonon scattering and randomly sampled four-phonon processes, after a fit of force constants to given forces (12 atoms, 729 three-phonon q-points): 8.5 min on 16 vCPUs (AMD EPYC).", "Together these used 9.8 vCPU-hours."]}}